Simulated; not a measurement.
{"formula": "YScNi2B2C2", "space_group": "P4mm", "property": "electric field gradients and quadrupole couplings", "method": {"name": "r²SCAN", "program": "our DFT code", "known_error": "In our tests on 74 crystals, 83 quadrupole couplings of various elements lay typically 10% from the measured ones, and within 25% four times in five, though small ones can be far off."}, "notes": ["The gradients are for atoms at rest. Vzz is the tensor's principal value of largest size. A coupling is the size of eQVzz/h, for the isotope's tabulated quadrupole moment Q (Stone, IAEA, INDC(NDS)-0833, 2021). A site's number counts its element's sites in the structure's order.", "The gradient at Ni is less sure than the known error says. In our repeats of gradients over 0.3 × 10²¹ V/m² that passed our other checks, our DFT code's and VASP's sizes differed by over a quarter at 17 of 48 sites of Ni and 12 of 44 of Ir, against 4% of all others."], "values": {"sites": {"Y": {"Vzz_1e21_V_per_m2": 5.15, "asymmetry": 0.0}, "Sc": {"Vzz_1e21_V_per_m2": 0.47, "asymmetry": 0.0, "isotope": "45Sc", "quadrupole_coupling_size_MHz": 2.49, "highest_NQR_line_MHz": 0.533}, "Ni": {"Vzz_1e21_V_per_m2": 4.1, "asymmetry": 0.06, "isotope": "61Ni", "quadrupole_coupling_size_MHz": 16.1, "highest_NQR_line_MHz": 8.04}, "B1": {"Vzz_1e21_V_per_m2": -1.74, "asymmetry": 0.0, "Vzz_axis": "along c (towards a neighbouring C)", "isotope": "11B", "quadrupole_coupling_size_MHz": 1.71, "highest_NQR_line_MHz": 0.854}, "B2": {"Vzz_1e21_V_per_m2": -1.5, "asymmetry": 0.0, "Vzz_axis": "along c (towards a neighbouring C)", "isotope": "11B", "quadrupole_coupling_size_MHz": 1.48, "highest_NQR_line_MHz": 0.738}, "C1": {"Vzz_1e21_V_per_m2": -2.29, "asymmetry": 0.0}, "C2": {"Vzz_1e21_V_per_m2": -1.2, "asymmetry": 0.0}}}, "structure": {"cell": {"a": 3.484, "c": 7.492}, "sites": [["Y", "1a", 0, 0, 0], ["Sc", "1b", 0.5, 0.5, 0.317], ["Ni", "2c", 0.5, 0, 0.6598], ["B", "1a", 0, 0, 0.515], ["B", "1b", 0.5, 0.5, 0.8139], ["C", "1a", 0, 0, 0.3174], ["C", "1b", 0.5, 0.5, 0.0139]], "relaxed_in": "r²SCAN", "starting_structure": "a calculated one from the Open Quantum Materials Database"}, "ground_state": {"method": "r²SCAN", "program": "our DFT code", "energy_above_hull_meV_per_atom": 26, "magnetic_order": "none"}, "notes_on_the_results": {"notes": ["By Löwdin's projections, B1's p orbital along the axis of Vzz holds 0.99 electrons, and the two across it 0.87 each on average; B2's p orbital along the axis of Vzz holds 0.98 electrons, and the two across it 0.86 each on average. These counts move charge from anions to cations, so they compare only between sites with like neighbours, and to about 0.03 electron. In our tests an imbalance of under 0.2 electron followed the gradient poorly.", "At Y, Sc, Ni, C1 and C2, a coarser mesh of k-points may change the gradient by up to a quarter, or by 0.04 × 10²¹ V/m² where it is small."]}, "run_times": {"this_property": ["Our DFT code, r²SCAN single point with electric field gradients (8 atoms, 4,332 k-points): 19 s on 16 vCPUs (AMD EPYC).", "Our DFT code, r²SCAN single point with electric field gradients (8 atoms, 1,944 k-points): 39 s on 4 vCPUs (AMD EPYC).", "Our DFT code, r²SCAN single point (8 atoms, 968 k-points): 25 s on 4 vCPUs (AMD EPYC).", "Together these used 9.3 vCPU-minutes."]}}